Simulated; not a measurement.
{"formula": "Pd5Al6", "space_group": "Immm", "property": "plasma frequency and Fermi velocity", "method": {"name": "r²SCAN", "program": "The DFT code and BoltzTraP2 26.3.1", "known_error": "In our tests on 28 metals, its plasma frequencies missed the measured ones by 13% in the median and were mostly too high, most of all in the magnets Fe and FeSn, at 1.7 and 2.6 times the measured."}, "notes": ["BoltzTraP2 interpolated the bands from 1455 irreducible k-points. The sums over the Fermi surface are at 300 K, without spin–orbit coupling. The plasma frequency is Drude's, unscreened. All electrons are taken to have one mean free path λ, which isn't calculated. Correlations that make electrons heavier are left out."], "values": {"plasma_frequency_eV": 5.51, "rms_fermi_velocity_1e5_m_per_s": 7.5, "resistivity_times_mean_free_path_1e-16_ohm_m2": 12.9, "lowest_plasma_frequency_eV": 4.79, "highest_plasma_frequency_eV": 5.97, "resistivity_times_mean_free_path_along_best_axis_1e-16_ohm_m2": 11.1, "resistivity_times_mean_free_path_along_worst_axis_1e-16_ohm_m2": 16.1}, "structure": {"cell": {"a": 4.241, "b": 6.127, "c": 12.646}, "sites": [["Pd", "2a", 0, 0, 0], ["Pd", "4i", 0, 0, 0.3298], ["Pd", "4j", 0.5, 0, 0.1681], ["Al", "4h", 0, 0.2334, 0.5], ["Al", "8l", 0, 0.2588, 0.1598]], "relaxed_in": "r²SCAN", "starting_structure": "a calculated one from the Alexandria database"}, "ground_state": {"method": "r²SCAN", "program": "dft", "energy_above_hull_meV_per_atom": 43, "magnetic_order": "none"}, "notes_on_the_results": {"notes": ["The plasma frequency is 5.97 eV along b, 5.72 along a and 4.79 along c, with a root mean square of 5.51. On their own k-mesh, these sums have 0.31 states per eV and atom at the Fermi level.", "The resistivity times λ is 11.1 × 10⁻¹⁶ Ω m² along b, 12.4 along a and 16.1 along c, with a harmonic mean of 12.9."]}, "run_times": {"this_property": ["r²SCAN single point with band energies, 8 runs (11 atoms, 320 k-points): from 8 s (bands at 93 k-points) to 18 s (bands at 727 k-points) on 16 vCPUs (AMD EPYC), summing to 1.7 min.", "BoltzTraP2, band interpolation and Boltzmann transport, 4 runs (11 atoms, 7 bands): from 10 s (93 irreducible k-points) to 21 s (1,455 irreducible k-points) on 4 vCPUs (Intel Xeon), summing to 54 s.", "Together these used 30 vCPU-minutes."]}}